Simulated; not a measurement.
{"formula": "AgGaS2", "space_group": "Pna2_1", "property": "phonon spectrum", "method": {"name": "harmonic phonons by finite displacements in r²SCAN", "program": "The DFT code for the forces and phonopy 4.13 for the interpolation, with our own scripts for the force constants and sums", "known_error": "In our tests of r²SCAN on insulators without moments, the highest optical frequency at Γ, without any longitudinal shift, was typically 1.3% from the measured one (91 crystals) and the entropy at 298 K 1.2% (62), with nine in ten within about 6 and 4%, but one soft polar mode was 30% too low."}, "notes": ["The force constants are from frozen waves at 8 distinct wavevectors, on a superlattice that is at least 12 Å across.", "The LO–TO splitting is from Born charges and ε∞ found by perturbation theory with r²SCAN.", "The optical frequencies at Γ are without the shift of the longitudinal modes.", "The sums over the modes are given whether or not the crystal survives to each temperature, and leave out anharmonicity and thermal expansion.", "An instability between the calculated wavevectors could be missed, as could a weak one to a uniform strain.", "The Debye temperature is that of a Debye spectrum with the same mean frequency, and can lie far from the usual one, which rests on the sound waves.", "The dispersion's lines are in the reciprocal axes of the conventional cell, and run from Γ up to the wave that doubles the primitive cell. A point with * is interpolated, which is least sure for the lowest branches, and can make a real mode imaginary. At ζ = 0 the longitudinal modes have their shift for that direction.", "Wavevectors q are in the reciprocal axes of the conventional cell.", "The remaining notes are on the crystal's structure and ground state.", "r²SCAN puts Cu's and Ag's filled d levels too high, so such a compound's gap is typically 0.6 to 1.1 eV too narrow, and can close."], "values": {"has_imaginary_modes": false, "highest_frequency_cm-1": 392, "optical_frequencies_at_gamma_cm-1": [36, 38, 38, 43, 48, 56, 61, 61, 63, 76, 86, 92, 100, 100, 128, 130, 153, 158, 172, 173, 175, 201, 202, 209, 220, 228, 228, 234, 237, 281, 284, 297, 306, 318, 324, 332, 335, 348, 355, 358, 361, 362, 365, 370, 373], "highest_longitudinal_frequency_at_gamma_cm-1": 392, "frequencies_at_zone_boundary_cm-1": {"q = (0, 1/2, 0)": [31, 31, 39, 39, 45, 45, 51, 51, 64, 64, 71, 71, 85, 85, 95, 95, 101, 101, 147, 147, 162, 162, 172, 172, 201, 201, 221, 221, 225, 225, 238, 238, 280, 280, 301, 301, 324, 324, 339, 339, 349, 349, 364, 364, 370, 370, 379, 379], "q = (1/2, 0, 0)": [34, 34, 36, 36, 46, 46, 48, 48, 54, 54, 64, 64, 91, 91, 97, 97, 110, 110, 147, 147, 159, 159, 169, 169, 207, 207, 214, 214, 228, 228, 234, 234, 284, 284, 312, 312, 321, 321, 327, 327, 353, 353, 365, 365, 370, 370, 375, 375], "q = (0, 1/2, 1/2)": [34, 34, 43, 43, 46, 46, 50, 50, 63, 63, 65, 65, 87, 87, 98, 98, 122, 122, 143, 143, 162, 162, 170, 170, 202, 202, 218, 218, 228, 228, 236, 236, 285, 285, 310, 310, 322, 322, 337, 337, 348, 348, 358, 358, 370, 370, 379, 379], "q = (0, 0, 1/2)": [34, 34, 37, 37, 40, 40, 47, 47, 56, 56, 60, 60, 88, 88, 91, 91, 119, 119, 148, 148, 162, 162, 174, 174, 202, 202, 216, 216, 229, 229, 235, 235, 288, 288, 306, 306, 328, 328, 332, 332, 350, 350, 352, 352, 369, 369, 380, 380], "q = (1/2, 0, 1/2)": [38, 38, 38, 38, 48, 48, 48, 48, 61, 61, 61, 61, 91, 91, 91, 91, 137, 137, 137, 137, 164, 164, 164, 164, 210, 210, 210, 210, 231, 231, 231, 231, 301, 301, 301, 301, 329, 329, 329, 329, 350, 350, 350, 350, 376, 376, 376, 376], "q = (1/2, 1/2, 0)": [38, 38, 43, 43, 48, 48, 48, 48, 62, 62, 65, 65, 89, 89, 98, 98, 122, 122, 139, 139, 158, 158, 167, 167, 208, 208, 210, 210, 230, 230, 234, 234, 282, 282, 315, 315, 316, 316, 331, 331, 353, 353, 362, 362, 374, 374, 375, 375], "q = (1/2, 1/2, 1/2)": [40, 40, 42, 42, 48, 48, 54, 54, 61, 61, 66, 66, 90, 90, 93, 93, 137, 137, 139, 139, 164, 164, 165, 165, 205, 205, 213, 213, 228, 228, 236, 236, 297, 297, 300, 300, 328, 328, 333, 333, 346, 346, 356, 356, 371, 371, 380, 380]}, "dispersion_cm-1": {"(ζ, 0, 0)": {"ζ = 0": [0, 0, 0, 36, 38, 38, 43, 48, 56, 61, 61, 63, 76, 86, 92, 100, 100, 128, 130, 153, 158, 172, 173, 175, 201, 209, 213, 220, 228, 234, 235, 237, 281, 284, 302, 306, 318, 324, 332, 335, 348, 358, 361, 362, 365, 370, 372, 386], "ζ = 1/4*": [23, 23, 35, 37, 39, 46, 47, 50, 55, 58, 63, 63, 78, 90, 91, 98, 99, 125, 133, 157, 159, 166, 170, 171, 204, 208, 211, 222, 224, 233, 234, 234, 282, 285, 305, 311, 320, 321, 329, 333, 350, 356, 362, 365, 368, 368, 371, 383], "ζ = 1/2": [34, 34, 36, 36, 46, 46, 48, 48, 54, 54, 64, 64, 91, 91, 97, 97, 110, 110, 147, 147, 159, 159, 169, 169, 207, 207, 214, 214, 228, 228, 234, 234, 284, 284, 312, 312, 321, 321, 327, 327, 353, 353, 365, 365, 370, 370, 375, 375]}, "(0, ζ, 0)": {"ζ = 0": [0, 0, 0, 36, 38, 38, 43, 48, 56, 61, 61, 63, 76, 86, 93, 100, 100, 128, 130, 156, 158, 173, 173, 175, 201, 202, 209, 220, 228, 228, 237, 237, 281, 284, 297, 306, 321, 332, 335, 339, 348, 355, 361, 362, 365, 370, 373, 381], "ζ = 1/4*": [18, 21, 38, 38, 43, 44, 47, 51, 53, 62, 64, 66, 79, 86, 92, 99, 100, 116, 138, 155, 157, 169, 172, 173, 201, 201, 214, 221, 227, 227, 237, 238, 280, 283, 298, 304, 322, 328, 338, 339, 348, 352, 363, 364, 366, 371, 375, 381], "ζ = 1/2": [31, 31, 39, 39, 45, 45, 51, 51, 64, 64, 71, 71, 85, 85, 95, 95, 101, 101, 147, 147, 162, 162, 172, 172, 201, 201, 221, 221, 225, 225, 238, 238, 280, 280, 301, 301, 324, 324, 339, 339, 349, 349, 364, 364, 370, 370, 379, 379]}, "(0, 0, ζ)": {"ζ = 0": [0, 0, 0, 36, 38, 38, 43, 48, 56, 61, 61, 63, 76, 86, 92, 100, 100, 128, 130, 153, 159, 172, 173, 175, 201, 202, 209, 228, 228, 232, 234, 237, 281, 285, 297, 318, 324, 324, 332, 335, 350, 355, 358, 361, 362, 365, 373, 392], "ζ = 1/4*": [23, 24, 36, 36, 40, 42, 47, 53, 56, 58, 59, 60, 80, 84, 90, 95, 99, 130, 136, 154, 160, 168, 172, 176, 202, 203, 211, 224, 229, 230, 234, 236, 286, 290, 293, 316, 326, 327, 331, 335, 351, 354, 354, 355, 364, 369, 374, 388], "ζ = 1/2": [34, 34, 37, 37, 40, 40, 47, 47, 56, 56, 60, 60, 88, 88, 91, 91, 119, 119, 148, 148, 162, 162, 174, 174, 202, 202, 216, 216, 229, 229, 235, 235, 288, 288, 306, 306, 328, 328, 332, 332, 350, 350, 352, 352, 369, 369, 380, 380]}}, "density_of_states": {"bin_width_cm-1": 20, "percent_of_modes": [0, 6, 13, 6, 9, 2, 3, 4, 7, 0, 8, 9, 0, 0, 4, 4, 8, 7, 9, 1]}, "mean_frequency_cm-1": 194, "mean_frequency_by_element_cm-1": {"Ag": 70, "Ga": 179, "S": 263}, "debye_temperature_of_the_mean_frequency_K": 372, "widest_gap_cm-1": 42, "branch_groups": [{"branches": 24, "range_cm-1": [0, 176], "kinetic_energy_percent": {"Ag": 47, "Ga": 35, "S": 17}}, {"branches": 8, "range_cm-1": [201, 238], "kinetic_energy_percent": {"S": 88}}, {"branches": 8, "range_cm-1": [280, 340], "kinetic_energy_percent": {"S": 77, "Ga": 22}}, {"branches": 8, "range_cm-1": [346, 392], "kinetic_energy_percent": {"S": 82, "Ga": 17}}], "zero_point_energy_meV_per_atom": 36.1, "vibrational_free_energy_meV_per_atom": {"50 K": 35, "100 K": 30, "200 K": 9, "298 K": -21, "600 K": -157, "1000 K": -395}, "vibrational_entropy_J_per_K_mol_atoms": {"50 K": 5.8, "100 K": 13.4, "200 K": 25.5, "298 K": 34.2, "600 K": 50.8, "1000 K": 63.3}, "isochoric_heat_capacity_J_per_K_mol_atoms": {"50 K": 8.0, "100 K": 14.1, "200 K": 20.5, "298 K": 22.7, "600 K": 24.3, "1000 K": 24.7}, "isochoric_specific_heat_at_298_K_J_per_g_K": 0.376, "mean_on_site_force_constant_N_per_m": {"Ag": 47, "Ga": 176, "S": 148}, "rms_displacement_along_one_axis_at_298_K_Å": {"Ag": 0.165, "Ga": 0.104, "S": 0.112}, "rms_displacement_along_one_axis_at_0_K_Å": {"Ag": 0.054, "Ga": 0.044, "S": 0.052}, "rms_displacement_by_axis_at_298_K_Å": {"Ag": {"a": 0.174, "b": 0.166, "c": 0.154}, "Ga": {"a": 0.105, "b": 0.104, "c": 0.103}, "S": {"a": 0.118, "b": 0.109, "c": 0.109}}}, "measured": ["Measured on AgGaS2 (I-42d): Debye temperature 255 K (T → 0 K).", "Measured on AgGaS2 (I-42d): Debye temperature 255 K (single crystal).", "Measured on AgGaS2 (I-42d): heat capacity 97.6 J/(mol K) (292 K).", "Measured on AgGaS2 (I-42d): heat capacity 97.6 J/(mol K), or 24.4 J/(K·mol of atoms) (292 K).", "Measured on AgGaS2 (I-42d): highest zone-centre phonon 368 cm⁻¹ (a transverse E mode).", "Measured on AgGaS2 (I-42d): highest zone-centre phonon 368.3 cm⁻¹ (E(TO) mode).", "Measured on AgGaS2 (I-42d): standard entropy 145.1 J/(mol K) (298 K, EMF).", "Measured on AgGaS2 (I-42d): standard entropy 145.1 J/(mol K), or 36.27 J/(K·mol of atoms) (298 K, EMF)."], "structure": {"cell": {"a": 6.631, "b": 8.043, "c": 6.478}, "sites": [["Ag", "4a", 0.0856, 0.1263, 0], ["Ga", "4a", 0.0689, 0.6261, 0.008], ["S", "4a", 0.0589, 0.6083, 0.6545], ["S", "4a", 0.1001, 0.1404, 0.6097]], "relaxed_in": "r²SCAN", "starting_structure": "a guess, made by putting other elements into another crystal's structure, and relaxing or resizing it with learned potentials"}, "ground_state": {"method": "r²SCAN", "program": "dft", "energy_above_hull_meV_per_atom": 0, "magnetic_order": "none"}, "notes_on_the_results": {"notes": ["The zone's boundary is listed only where a wave doubles the cell. The softest mode there has 71% of its kinetic energy on Ag, 16% on S and 13% on Ga. Ag moves furthest."]}, "run_times": {"this_property": ["r²SCAN single point (16 atoms, 64 k-points): 31 s on 4 vCPUs (AMD EPYC).", "r²SCAN single point, 108 runs: from 8 s (16 atoms, 64 k-points) to 30 s (32 atoms, 32 k-points) on 16 vCPUs, summing to 34 min.", "r²SCAN DFPT permittivity and Born charges with their ground state (16 atoms, 48 k-points, further k-points of its own for the field's response): 54 s on 16 vCPUs (AMD EPYC).", "phonopy, phonon spectrum and thermal properties from given force constants (16 atoms): 6 s on 4 vCPUs (Intel Xeon).", "phonopy, phonon density of states from given force constants (16 atoms): 3 s on 4 vCPUs (Intel Xeon).", "phonopy, phonon dispersion from given force constants (16 atoms): 2 s on 4 vCPUs (Intel Xeon).", "Together these used 9.4 vCPU-hours."]}}